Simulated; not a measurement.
{"material": "rutile TiO₂ with 1 Si for Ti in 16 formula units, stress-free", "wanted": "its energy against competing phases", "series": ["rutile TiO₂ with 1 M for Ti in 16 formula units, stress-free: M changes", "rutile TiO₂ with n times 1 Si for Ti, in the lowest arrangement found, stress-free: the share changes", "rutile TiO₂ with n times 1 Si for Ti, with its cations in a quasi-random order, stress-free: the share changes"], "method": "Plane-wave PAW DFT in VASP 6.6.1 (a patched build, r10), at 0 K and without spin, in a neutral periodic cell, Ti₁₅SiO₃₂. It has a cutoff of 600 eV, mostly the GW potentials, a correction for Pulay stress, and 8 k-points, moved a quarter of a step off Γ. The learned potential PET-MAD searched for distortions from 34 shaken starts, and PBEsol relaxed its lowest minimum. Each functional relaxed the atoms and the lattice itself, and went on downhill wherever a vibration at Γ was unstable, alone or with a strain, whose stiffness was taken from the learned potential. So only distortions with this cell's period were tried. Each other phase has its own search and relaxations, in a cell and on a k-mesh of its own. The α-PbO₂-type and brookite cells had no test of their vibrations in DFT. HSE06's energies are for the r²SCAN+rVV10 structures, as PBEsol's on a fine k-mesh plus the hybrid's change from it on a coarse one.", "definitions": "A formula unit is that of the undoped host, TiO₂, with its share of any added or missing atoms. Energies have no zero-point or thermal part, and no surfaces. A cell's framework is the bonds of the cations on Ti's sites, up to 1.3 times each one's mean length. The cell counts as its phase while it keeps most of the ideal framework's bonds, gains few others, and keeps roughly its shape, so it may be tilted, distorted, or rebuilt around a dopant. Coordinations are Hoppe's effective ones.", "known_errors": ["Against measurements, where the first method is judged by marks that were set beforehand.", "The enthalpy from undoped rutile to anatase, brookite and α-PbO₂-type TiO₂, in r²SCAN+rVV10, PBEsol, the LDA and HSE06: 3 changes are off by 169%, 287%, 240% and 305% of their mean size (mark 50%); the sign is right in 0, 0, 0 and 0 of 3 (mark 100%). That misses.", "Every method here puts undoped anatase, brookite and α-PbO₂-type TiO₂ below rutile, though all three are measured to lie above it.", "In four cases, finer k-meshes moved these energies by up to 1.5 meV per formula unit (6% of that difference), and HSE06's by up to 4 meV (1% of that one).", "A doped cell is one arrangement, and not an average over them. So the arrangement, and the cell's shape, can decide the sign of a change, and of a trend with the share.", "The learned potential slightly favours polar forms. Of the first 135 cells that were searched again from another seed, two ended lower, by 1 and 4 meV per formula unit. "], "the anatase phase's energy over the rutile one's, in meV per formula unit": {"r²SCAN+rVV10": 5.7, "PBEsol": -51.5, "LDA": -23.2, "HSE06": -80.5, "methods_agree_on_the_sign": "no"}, "the α-PbO₂-type phase's energy over the rutile one's, in meV per formula unit": {"r²SCAN+rVV10": -20.1, "PBEsol": -15.6, "LDA": -23.3, "HSE06": 0.9, "methods_agree_on_the_sign": "too close to tell"}, "the brookite phase's energy over the rutile one's, in meV per formula unit": {"r²SCAN+rVV10": -10.1, "PBEsol": -34.5, "LDA": -25.4, "HSE06": -33.6, "methods_agree_on_the_sign": "yes"}, "changes": {"from": "rutile TiO₂, stress-free", "the anatase phase's energy over the rutile one's, in meV per formula unit": {"r²SCAN+rVV10": 10.0, "PBEsol": 11.3, "LDA": 11.4, "HSE06": 10.8, "methods_agree_on_the_sign": "yes"}, "the α-PbO₂-type phase's energy over the rutile one's, in meV per formula unit": {"r²SCAN+rVV10": 6.5, "PBEsol": 6.8, "LDA": 5.2, "HSE06": 7.1, "methods_agree_on_the_sign": "yes"}, "the brookite phase's energy over the rutile one's, in meV per formula unit": {"r²SCAN+rVV10": 5.6, "PBEsol": 6.8, "LDA": 6.0, "HSE06": 7.2, "methods_agree_on_the_sign": "yes"}}, "each_phase_in_r²SCAN+rVV10": {"rutile": {"space_group": "Fmmm", "a_b_c_A": [4.559, 4.559, 2.937], "volume_per_formula_unit_A3": 30.53, "mean_bond_A_and_coordination": {"Ti": [1.95, 5.9], "Si": [1.81, 6.0]}, "framework's_bonds": {"ideal": 96, "lost": 0, "new": 0}, "largest_shift_from_an_ideal_site_A": 0.15, "HSE06_gap_eV": 3.32}, "anatase": {"space_group": "P-4m2", "a_b_c_A": [3.754, 3.754, 9.486], "volume_per_formula_unit_A3": 33.43, "mean_bond_A_and_coordination": {"Ti": [1.942, 5.9], "Si": [1.807, 6.0]}, "framework's_bonds": {"ideal": 96, "lost": 0, "new": 0}, "largest_shift_from_an_ideal_site_A": 0.2, "HSE06_gap_eV": 3.5}, "α-PbO₂-type": {"space_group": "C2", "a_b_c_A": [4.51, 5.462, 4.861], "volume_per_formula_unit_A3": 29.93, "mean_bond_A_and_coordination": {"Ti": [1.94, 5.6], "Si": [1.808, 5.9]}, "framework's_bonds": {"ideal": 96, "lost": 0, "new": 0}, "largest_shift_from_an_ideal_site_A": 0.17, "HSE06_gap_eV": 4.09}, "brookite": {"space_group": "P1", "a_b_c_A": [9.107, 5.406, 5.103], "volume_per_formula_unit_A3": 31.41, "mean_bond_A_and_coordination": {"Ti": [1.941, 5.8], "Si": [1.803, 6.0]}, "framework's_bonds": {"ideal": 96, "lost": 0, "new": 0}, "largest_shift_from_an_ideal_site_A": 0.19, "HSE06_gap_eV": 3.85}}, "run_times": ["a search with the learned potential PET-MAD, 4 runs (48 atoms): 147 to 202 s each on 16 vCPUs (AMD EPYC).", "PBEsol relaxation in VASP, 8 runs (48 atoms): 97 to 636 s each on 32 vCPUs (AMD EPYC, Intel Xeon).", "PBEsol forces on displaced atoms in VASP, 10 runs (48 atoms): 1,013 to 2,503 s each on 32 vCPUs (AMD EPYC, Intel Xeon).", "r²SCAN+rVV10 relaxation in VASP, 5 runs (48 atoms): 546 to 1,544 s each on 32 vCPUs (AMD EPYC, Intel Xeon).", "PBEsol permittivity and Born charges by perturbation theory in VASP, 3 runs (48 atoms): 1,899 to 4,062 s each on 32 vCPUs (AMD EPYC).", "r²SCAN+rVV10 forces on displaced atoms in VASP, 6 runs (48 atoms): 844 to 1,464 s each on 32 vCPUs (AMD EPYC, Intel Xeon).", "r²SCAN+rVV10 relaxation under constant forces in VASP, 2 runs (48 atoms): 2,375 to 2,460 s each on 32 vCPUs (AMD EPYC).", "r²SCAN+rVV10 levels on a fine mesh in VASP (48 atoms): 1,378 s on 32 vCPUs (AMD EPYC).", "PBEsol relaxation under constant forces in VASP, 3 runs (48 atoms): 690 to 1,345 s each on 32 vCPUs (AMD EPYC, Intel Xeon).", "PBEsol levels on a fine mesh in VASP, 5 runs (48 atoms): 669 to 1,011 s each on 32 vCPUs (AMD EPYC, Intel Xeon).", "LDA relaxation in VASP, 4 runs (48 atoms): 159 to 899 s each on 32 vCPUs (AMD EPYC, Intel Xeon).", "LDA forces on displaced atoms in VASP, 3 runs (48 atoms): 590 to 1,410 s each on 32 vCPUs (AMD EPYC, Intel Xeon).", "LDA permittivity and Born charges by perturbation theory in VASP (48 atoms): 2,865 s on 32 vCPUs (Intel Xeon).", "LDA relaxation under constant forces in VASP (48 atoms): 1,045 s on 32 vCPUs (AMD EPYC).", "LDA levels on a fine mesh in VASP (48 atoms): 972 s on 32 vCPUs (AMD EPYC).", "HSE06 single point in VASP, 4 runs (48 atoms): 1,268 to 1,852 s each on 32 vCPUs (AMD EPYC, Intel Xeon).", "dielectric-dependent hybrid single point in VASP (48 atoms): 1,423 s on 32 vCPUs (AMD EPYC)."]}